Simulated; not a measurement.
{"formula": "BiB2O4F", "space_group": "P3_2", "property": "refractive index and optical absorption", "method": {"name": "r²SCAN with spin–orbit coupling, by independent particles, with the shift that would give HSE06's gap without the coupling, and without excitons, local fields or phonons", "program": "dft", "known_error": "In our tests it missed 15 measured gaps of compounds of Tl, Pb or Bi by 0.4 eV on average, mostly too low, and eight refractive indices were 4% too high."}, "notes": ["Each transition is smeared by 0.1 eV, which limits how well an onset is placed.", "The remaining notes are on the crystal's structure and ground state.", "With spin–orbit coupling a gap in r²SCAN is usually too narrow, so it needn't be nearer the real one than the gap without."], "values": {"refractive_index_at_long_wavelengths": 1.92, "electronic_permittivity": 3.67, "refractive_index_at_589_nm": 1.95, "refractive_index_at_589_nm_by_polarisation": {"across c": 1.94, "along c": 1.98}, "birefringence_at_long_wavelengths": 0.035, "birefringence_at_589_nm": 0.038, "abbe_number": 33, "onset_of_direct_absorption_at_1_per_μm_eV": 5.04, "onset_above_band_gap_eV": 0.0, "onset_of_direct_absorption_at_10_per_μm_eV": 5.15, "direct_absorption_at_589_nm_per_μm": 0, "efficiency_of_an_ideal_solar_cell_0.5_μm_thick_by_direct_absorption_percent": 0.0}, "structure": {"cell": {"a": 6.721, "c": 6.47}, "sites": [["Bi", "3a", 0.0392, 0.4332, 0], ["B", "3a", 0.0171, 0.3967, 0.4508], ["B", "3a", 0.0236, 0.9035, 0.0019], ["O", "3a", 0.0372, 0.0944, 0.886], ["O", "3a", 0.1491, 0.5915, 0.3148], ["O", "3a", 0.1531, 0.3528, 0.6006], ["O", "3a", 0.3113, 0.1093, 0.6408], ["F", "3a", 0.5766, 0.1439, 0.9029]], "relaxed_in": "r²SCAN", "starting_structure": "a measured one from the Crystallography Open Database"}, "ground_state": {"method": "r²SCAN", "program": "dft", "energy_above_hull_meV_per_atom": 0, "magnetic_order": "none"}, "notes_on_the_results": {"notes": ["Every transition is moved up by 0.95 eV, which without the coupling would make the least direct gap 5.95 eV, as in HSE06. The coupling narrows r²SCAN's least direct gap by 0.91 eV, to 4.09 eV, which the shift makes 5.04 eV. It narrows r²SCAN's band gap by 0.91 eV, and the same change turns the 5.95 eV in HSE06 into 5.04 eV.", "Up to 12 eV, the mean ε₂, smoothed, has peaks of 3.4 at 6.0 eV and 4.1 at 8.6 eV.", "Without the coupling, by the same functional and shift, absorption would reach 1 per μm at 5.95 eV, which is at its band gap of 5.95 eV; the index at 589 nm would be 1.91; the Abbe number would be 41.5; a film's efficiency would be 0.0%.", "The remaining notes are on the crystal's structure and ground state.", "Without spin–orbit coupling, a wide gap in r²SCAN of an oxide of Bi is typically within about 10% of the measured edge of absorption."]}, "run_times": {"this_property": ["r²SCAN single point (24 atoms, 4×4×4 k-mesh): 6 s on 4 vCPUs (AMD EPYC).", "HSE06 single point with band energies (24 atoms, 3×3×3 k-mesh, bands at 4 k-points): 1.7 min on 16 vCPUs (AMD EPYC).", "r²SCAN+SOC single point with band energies (24 atoms, 4×4×4 k-mesh, with a search for the band edges over many further k-points): 2.9 min on 16 vCPUs (AMD EPYC).", "r²SCAN+SOC single point with independent-particle optics (24 atoms, 80 k-points, 2,160-point k-mesh for the optics, 122 empty bands): 19 min on 32 vCPUs (AMD EPYC).", "r²SCAN single point with independent-particle optics (24 atoms, 80 k-points, 2,160-point k-mesh for the optics, 61 empty bands): 2.7 min on 16 vCPUs (AMD EPYC).", "r²SCAN single point with independent-particle optics (24 atoms, 81 k-points, 61 empty bands): 8.9 min on 4 vCPUs (AMD EPYC).", "Together these used 13 vCPU-hours."]}}